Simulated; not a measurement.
{"formula": "Sr2CdRhO6", "space_group": "P2_1/c", "property": "refractive index and optical absorption", "method": {"name": "r²SCAN by independent particles, moved to HSE06's gap, without excitons, local fields, phonons or spin–orbit coupling", "program": "dft", "known_error": "We have no test on magnets, and in our tests on 54 other crystals with direct gaps over 1.2 eV, it missed the refractive index measured below the gap by 3% on average."}, "notes": ["The onsets share the error of HSE06's gap. In our one test on a magnet of a 4d or 5d metal HSE06's gap was about 2 eV wider than the measured one, and in 44 magnetic insulators of 3d metals it missed by 0.7 eV on average.", "The remaining notes are on the crystal's structure and ground state.", "r²SCAN can choose the wrong magnetic order, or give one to a crystal that really has none."], "caution": "Some of these results are doubtful; see the notes after them.", "values": {"refractive_index_at_long_wavelengths": 2.86, "electronic_permittivity": 8.16, "refractive_index_at_589_nm": 2.8, "refractive_index_at_589_nm_by_polarisation": {"along b": 2.63, "at 50° from a": 2.77, "at 15° from c": 3.03}, "birefringence_at_long_wavelengths": 0.036, "birefringence_at_589_nm": 0.398, "abbe_number": null, "onset_of_direct_absorption_at_1_per_μm_eV": 1.6, "onset_above_band_gap_eV": 0.04, "onset_of_direct_absorption_at_10_per_μm_eV": 1.71, "direct_absorption_at_589_nm_per_μm": 41, "efficiency_of_an_ideal_solar_cell_0.5_μm_thick_by_direct_absorption_percent": 29.5}, "structure": {"cell": {"a": 5.698, "b": 5.832, "c": 9.876, "beta": 125.01}, "sites": [["Sr", "4e", 0.26, 0.0482, 0.7496], ["Cd", "2a", 0, 0, 0], ["Rh", "2d", 0.5, 0, 0.5], ["O", "4e", 0.1884, 0.0242, 0.2697], ["O", "4e", 0.2663, 0.6878, 0.0397], ["O", "4e", 0.3618, 0.2279, 0.0458]], "relaxed_in": "r²SCAN", "starting_structure": "a calculated one from the Alexandria database"}, "ground_state": {"method": "r²SCAN", "program": "dft", "energy_above_hull_meV_per_atom": 4, "magnetic_order": "antiferromagnetic"}, "notes_on_the_results": {"notes": ["Every transition is moved up by 0.81 eV, which makes the least direct gap 1.60 eV, as in HSE06. The band gap in HSE06 is 1.56 eV, and without phonons nothing is absorbed between the two.", "The transition across r²SCAN's least direct gap is weak: its Kane energy 2|p|²/m is 0.02 eV, as a mean over polarisations. That is summed over the 2 transitions within about 0.03 eV of the lowest. The first transition at that point whose mean Kane energy is 1 eV or more lies 3.00 eV higher.", "The polarisations' onsets lie close together: their spread, from where one reaches 1 per μm to where all do, is 0.01 eV.", "Up to 9 eV, the mean ε₂, smoothed by 0.1 eV, has peaks of 13 at 2.0 eV and 6.7 at 4.7 eV.", "Light of 589 nm lies above the direct gap, so the index there is the real part of a complex one, which we haven't tested and which can change fast with the wavelength. The mean index doesn't rise from 656 nm to 486, where it is 4.07 and 2.46, so it has no Abbe number.", "Sunlight (AM1.5G) offers 27.0 mA/cm² above the band gap of 1.56 eV, of which a film 500 nm thick on a mirror, with no reflection at its front, absorbs 25.5. With only the radiative loss of a perfect absorber with that gap, a film's efficiency would be 29.5%. That is as uncertain as the absorption near the edge.", "The shift exceeds the gap that it corrects, so the strength of the absorption near the edge is uncertain. Where that absorption is strong, the index is uncertain too, even at long wavelengths. In a magnet one shift for all transitions is crude, and those within an ion's own shell, which colour many such crystals, are missing.", "The remaining notes are on the crystal's structure and ground state.", "Without a U, the gap in r²SCAN of a compound with moments on an open d shell can be several times too narrow.", "The ground state leaves out spin–orbit coupling, which is strong on Rh, and can change or remove the moments, and with them the order and any gap."]}, "run_times": {"this_property": ["HSE06 single point with band energies (40 atoms, 18 k-points, bands at 10 k-points, spin-polarised): 3.5 min on 32 vCPUs (Intel Xeon).", "r²SCAN single point with independent-particle optics (40 atoms, 96 k-points, 363 bands, k·p interpolation between the k-points, spin-polarised): 9.8 min on 16 vCPUs (Intel Xeon).", "r²SCAN single point with independent-particle optics (40 atoms, 96 k-points, 1 k-point for the optics, 111 empty bands, spin-polarised): 4.1 min on 16 vCPUs (Intel Xeon).", "Together these used 5.6 vCPU-hours."]}}